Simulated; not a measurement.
{"formula": "Sc5Se6", "space_group": "C2/m", "property": "pair of antisites", "of": {"defect": "Sc and Se on each other's sites", "ends_as": "another defect, in which an exchanged atom lies far from the site that it was given", "charge": 0}, "method": {"name": "r²SCAN supercell, relaxed in a fixed cell", "program": "dft", "known_error": "It wasn't checked against measurement; in our tests larger cells changed it by up to 0.52 eV, and may change it by more where the two atoms aren't neighbours or leave their sites."}, "notes": ["Two nearby atoms of unlike elements, from among Sc and Se, were exchanged in a supercell of 55 atoms that repeats every 10.9 Å, and all atoms were relaxed in the fixed cell.", "An element's sites are numbered in the order in which the structure lists them."], "structure": {"cell": {"a": 6.651, "b": 11.497, "c": 6.654, "beta": 109.53}, "sites": [["Sc", "2a", 0, 0, 0], ["Sc", "4g", 0, 0.3354, 0], ["Sc", "4h", 0, 0.1648, 0.5], ["Se", "4i", 0.2521, 0, 0.7463], ["Se", "8j", 0.2486, 0.3341, 0.7491]], "relaxed_in": "r²SCAN", "starting_structure": "a calculated one from the Alexandria database"}, "values": {"energy_to_exchange_two_nearby_atoms_eV": 5.91}, "ground_state": {"method": "r²SCAN", "program": "dft", "energy_above_hull_meV_per_atom": 0, "magnetic_order": "none"}, "notes_on_the_results": {"notes": ["The cheapest pair that stays exchanged is Sc1–Se1 (4.68 Å), whose exchange takes 5.91 eV.", "The exchanged Sc ends 2.8 Å from the site that it was given, so the energy is that of what the swap turns into, and not of a plain pair of antisites. The distances that shorten by 0.4 Å or more, to under 3.6 Å, are 1 Sc–Se from 5.37 to 2.65 Å, 8 Sc–Se from 3.82 to 2.73 Å, 4 Sc–Sc from 3.81 to 3.26 Å and 4 Se–Se from 3.81 to 3.16 Å. In all, 2 Se and 1 Sc move by 1.2 to 2.8 Å.", "A learned potential (PET-OMat) gave DFT its first guesses. It also pushed the atoms around this pair to look for other minima, and the lowest that it reached in that way led DFT to the form that counts. Also relaxed: Sc1–Se1 (4.68 Å) from its first guess, 0.12 eV higher; Sc1–Se2 (4.70 Å), 0.38 eV higher; Sc3–Se1 (4.70 Å), 0.71 eV higher; Sc3–Se2 (4.68 Å), 0.93 eV higher; Sc3–Se2 (4.71 Å), 1.14 eV higher. Part of that comparison is only on the relaxation's coarser k-points. Sc3–Se1 (2.69 Å), Sc3–Se2 (2.72 Å), Sc1–Se1 (2.75 Å), Sc1–Se2 (2.71 Å), Sc2–Se1 (2.70 Å), Sc2–Se2 (2.71 Å) and Sc2–Se2 (2.74 Å) don't count, since on relaxing one of the two atoms goes back to its own site. But the exchange of Sc3–Se1 (2.69 Å) then leaves another defect, with an atom of Sc 3.8 Å from the nearest Sc site. That takes only about 0.6 eV, on the relaxation's k-points and with no further check, so the crystal may disorder more easily than its swap suggests. Further pairs were relaxed only with that potential, which puts Sc2–Se2 (4.71 Å), Sc2–Se2 (4.67 Å) and Sc2–Se1 (4.74 Å) higher, though it can misrank them, but can't rule out Sc3–Se2 (4.69 Å) and Sc2–Se2 (4.70 Å)."]}, "run_times": {"this_property": ["The learned potential PET-OMat, relaxations of a supercell with an antisite pair, 2 runs (55 atoms): 35 s (7 defect positions) and 55 s (10 defect positions) on 16 vCPUs (AMD EPYC).", "r²SCAN relaxation in a fixed cell, 14 runs (55 atoms, 18 k-points): from 84 s (5 steps) to 5.8 min (18 steps) on 16 vCPUs (Intel Xeon), summing to 47 min.", "r²SCAN single point, 29 runs: from 31 s (11 atoms, 675 k-points) to 9.9 min (55 atoms, 18 k-points, spin-polarised) on 16 vCPUs, summing to 97 min.", "r²SCAN single point (11 atoms, 90 k-points): 14 s on 4 vCPUs (Intel Xeon Platinum 8488C).", "Together these used 39 vCPU-hours.", "Its runs, timed or not, include those on the perfect crystal."]}}